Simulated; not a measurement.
{"formula": "CaAgScS3", "space_group": "P2_1/m", "property": "point defect", "of": {"defect": "Fe on Sc's site"}, "method": {"name": "HSE06 supercell at one k-point, with the atoms held where r²SCAN left them after a search in PBEsol, and corrected for its size", "program": "VASP 6.6.1, with our DFT code for the band gap and the permittivities, and pydefect 0.10.1 for the correction", "known_error": "Twelve levels of V to Ni in five semiconductors, none an oxide or halide, lay 0.2 eV too near the valence band on average and up to 0.75."}, "notes": ["Charges from +1 to −3 were calculated, in a supercell of 48 atoms whose images lie 10.0 Å apart. There, at one mean-value k-point, away from Γ, VASP relaxed 29 defect structures with PBEsol, and then, with r²SCAN, the best at each charge that the defect held. A relaxation stops, often at its first step in the second functional, once it is predicted to gain under 4 meV more in the first or 8 meV in the second, and that gain is counted. One that runs out of steps may have up to 50 meV left. The size correction (after Kumagai and Oba) uses a static permittivity of 16 to 30 by axis.", "VASP then ran HSE06 on five of the defect's structures and on the perfect cell, with the atoms held. Those are the states that were stable in r²SCAN or might become so, with any other spin that lay lowest in PBEsol but that neither of the two could hold, and the hybrid hasn't tested any other charge. The valence-band top is the perfect cell's highest level, moved by r²SCAN's step from its k-point to the true top, and the gap of 1.6 eV is HSE06's by our DFT code.", "Only the nearest neighbours are listed, so longer bonds may be left out.", "The remaining notes are on the crystal's structure and ground state.", "r²SCAN puts Cu's and Ag's filled d levels too high, so such a compound's gap is typically 0.6 to 1.1 eV too narrow, and can close."], "caution": "Some of these results are doubtful; see the notes after them.", "structure": {"cell": {"a": 7.275, "b": 3.821, "c": 9.247, "beta": 106.5}, "sites": [["Ag", "2e", 0.112, 0.25, 0.0909], ["Ca", "2e", 0.26, 0.25, 0.7899], ["Sc", "2e", 0.6886, 0.25, 0.6536], ["S", "2e", 0.0659, 0.25, 0.3445], ["S", "2e", 0.567, 0.25, 0.3654], ["S", "2e", 0.6905, 0.25, 0.9583]], "relaxed_in": "r²SCAN", "starting_structure": "a calculated one from the Open Quantum Materials Database"}, "values": {"host_band_gap_eV": 1.56, "stable_charges": [0, -1], "transition_levels": [{"charges": "0/-1", "above_valence_band_eV": 0.19, "below_conduction_band_eV": 1.37}]}, "ground_state": {"method": "r²SCAN", "program": "our DFT code", "energy_above_hull_meV_per_atom": 80, "magnetic_order": "none"}, "notes_on_the_results": {"notes": ["As the Fermi level rises through the gap, the defect's charge goes from 0 to −1. (0/−1) lies 0.19 eV above the valence-band top and 1.37 eV below the conduction-band bottom. No positive state was found to be stable in the gap (though the crossing (+1/0) lies only 0.23 eV inside the valence band).", "Counting from the valence-band top, the study from r²SCAN's energies, in the same gap, has (0/−1) at 0.55 eV; (−1/−2) at 1.50 eV.", "At a charge of −1, with four unpaired electrons and 94% of the atoms' spin on one Fe, it has 5 S at 2.33 to 2.76 Å and 2 Ag at 2.82 Å, where Sc had 6 S at 2.56 to 2.81 Å and 2 Ag at 3.06 Å (of which 1 S is now 3.93 Å away), and lies 0.5 Å off the site, and one S atom has moved 0.7 Å away from the defect's site. At a charge of 0, with five unpaired electrons and 85% of the atoms' spin on one Fe, it has 5 S at 2.29 to 2.62 Å and 2 Ag at 2.83 Å, where Sc had 6 S at 2.56 to 2.81 Å and 2 Ag at 3.06 Å (of which 1 S is now 3.89 Å away), and lies 0.4 Å off the site, and one S atom has moved 0.7 Å away from the defect's site.", "At a charge of +1 at least one starting structure didn't settle, or rearranged the whole cell, and is left out. Where Fe has a partly filled d or f shell, its levels are less sure, since its structures and spins come from semilocal functionals, and a hybrid too can misplace such a shell."]}, "run_times": {"this_property": ["Our DFT code, r²SCAN single point (12 atoms, 36 k-points): 8 s on 4 vCPUs (AMD EPYC).", "Our DFT code, HSE06 single point with band energies (12 atoms, 70 k-points, bands at 2 k-points): 2.1 min on 16 vCPUs (AMD EPYC).", "Our DFT code, r²SCAN single point with band energies (12 atoms, 80 k-points, bands at 4 k-points): 8 s on 4 vCPUs (AMD EPYC).", "Our DFT code, r²SCAN DFPT Γ-point phonons, permittivity and Born charges with their ground state (12 atoms, 96 k-points, further k-points of its own for the field's response): 1.7 min on 16 vCPUs (AMD EPYC).", "pydefect, finite-size charge corrections, 32 runs: 2 to 3 s each on 4 vCPUs (AMD EPYC), summing to 84 s.", "Its runs, timed or not, include those on the perfect crystal, and the semilocal search for the defect's structures."]}}